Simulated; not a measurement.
{"formula": "Mg3IrO6", "space_group": "R-3", "property": "surface energy and band edges", "of": {"face": "(1 1 -2 0)", "termination": "half a plane of Mg, with O at 0.50 Å beneath it as cut"}, "method": {"name": "r²SCAN on a slab, with HSE06 for the band edges that are marked so", "program": "dft", "known_error": "Magnets with a gap are untested, and on ten faces of other crystals ionisation energies were on average 0.8 eV too low in r²SCAN and 0.4 eV off in HSE06, and up to 1.7 and 1.1 too low."}, "notes": ["The slab was started in the crystal's magnetic order, and no other was tried at the face.", "The band edges are the crystal's own, and leave out the face's states in the gap.", "The moments are sizes, for each element's outermost atoms, however deep those lie. Each is within a sphere whose radius is about 0.4 of its atom's shortest bond, so a change in that bond at the face changes the value by that alone.", "The cut leaves half of one plane on each side, and a face that ends in a whole plane can have very different values.", "The cut breaks 23.8 Mg–O (2.03 to 2.20 Å) bonds per nm², for the two new faces together.", "The slab's atoms weren't shaken in DFT, so any distortion that orders the orbitals at the face may have been missed. In our tests with a U on six faces whose ions have a choice of orbitals, shaking lowered two surface energies, by 12 and 23%.", "The slab is bare and stoichiometric. A learned potential (PET-OMat) chose its cut and starting positions, from which r²SCAN relaxed it, with its middle held. A reconstruction may have been missed.", "The remaining notes are on the crystal's structure and ground state.", "With spin–orbit coupling a gap in r²SCAN is usually too narrow, so it needn't be nearer the real one than the gap without.", "The magnetic orders were compared without spin–orbit coupling, which is strong on Ir, and can change which is lowest.", "r²SCAN can choose the wrong magnetic order, or give one to a crystal that really has none."], "caution": "The crystal's structure or ground state is in some doubt; see the notes after the results.", "structure": {"cell": {"a": 8.581, "c": 10.18}, "sites": [["Mg", "18f", 0.0423, 0.2676, 0.2072], ["Ir", "3a", 0, 0, 0], ["Ir", "3b", 0, 0, 0.5], ["O", "18f", 0.0239, 0.1867, 0.8837], ["O", "18f", 0.024, 0.2005, 0.3991]], "relaxed_in": "r²SCAN", "starting_structure": "a calculated one from the Alexandria database", "slab": {"atoms": 100, "thickness_A": 21.5, "surface_cell": {"a": 6.0, "b": 8.4, "gamma": 91.7}}}, "values": {"surface_energy_J_per_m2": 1.23, "ionisation_energy_eV": 5.94, "electron_affinity_eV": 5.15, "ionisation_energy_hse06_eV": 6.9, "electron_affinity_hse06_eV": 4.96, "gap_at_face_eV": 0.46, "filled_surface_states_above_valence_top_eV": 0.33, "tensile_surface_stress_averaged_over_directions_N_per_m": -0.3, "outer_atoms_move_out_from_slab_middle_A": {"Mg": -0.83}, "moment_within_spheres_of_topmost_atoms_μB": {"Ir": 1.06}, "their_moment_within_spheres_in_the_crystal_μB": {"Ir": 1.17}}, "ground_state": {"method": "r²SCAN", "program": "dft", "energy_above_hull_meV_per_atom": 27, "magnetic_order": "ferrimagnetic"}, "notes_on_the_results": {"notes": ["Relaxing forms new Mg–O bonds of 2.07 Å in place of severed ones.", "The values leave out spin–orbit coupling, which takes the crystal's gap from 0.79 to 0.45 eV, and can move both band edges.", "Another cut of this face gives 1.23 J/m², as the mean of its two sides.", "The remaining notes are on the crystal's structure and ground state.", "Its opposed Ir moments are equal, as in an antiferromagnet, and it counts as ferrimagnetic only because no symmetry relates their sites.", "Without a U, the gap in r²SCAN of a compound with moments on an open d shell can be several times too narrow."]}, "run_times": {"this_property": ["The learned potential PET-OMat, first guess at the structure, which DFT may not use (20 atoms): 8 s on 4 vCPUs (AMD EPYC).", "The learned potential PET-OMat, screening and relaxations of candidate slabs, 5 runs: from 8 s (at most 96 atoms) to 8.4 min (at most 200 atoms, 5 faces) on 16 vCPUs (AMD EPYC), summing to 21 min.", "r²SCAN single point, 24 runs (spin-polarised): from 15 s (20 atoms, 160 k-points) to 15 min (100 atoms, 63 k-points, cell with vacuum) on 16 vCPUs (AMD EPYC), summing to 92 min.", "r²SCAN relaxation in a fixed cell, 9 runs (spin-polarised, cell with vacuum): from 57 s (60 atoms, 12 k-points, 5 steps) to 7.8 min (120 atoms, 12 k-points, 8 steps) on 16 vCPUs (AMD EPYC), summing to 35 min.", "r²SCAN relaxation in a fixed cell (180 atoms, 12 k-points, spin-polarised, cell with vacuum, 7 steps): 7.6 min on 32 vCPUs (AMD EPYC).", "r²SCAN single point with band energies, 4 runs (spin-polarised): from 7 s (20 atoms, 108 k-points, bands at 1 k-point) to 17 min (180 atoms, 27 k-points, bands at 11 k-points, cell with vacuum) on 16 vCPUs (AMD EPYC), summing to 28 min.", "r²SCAN single point with band energies (20 atoms, 32 k-points, bands at 1 k-point, spin-polarised): 12 s on 4 vCPUs (AMD EPYC).", "HSE06 single point (20 atoms, 32 k-points, spin-polarised): 25 s on 16 vCPUs (AMD EPYC).", "HSE06 single point, 2 runs (60 atoms, 6 k-points, spin-polarised, cell with vacuum): 41 to 55 min each on 16 vCPUs (AMD EPYC).", "HSE06 single point, 2 runs (8 k-points, spin-polarised, cell with vacuum): 4.8 h (80 atoms) and 9.2 h (120 atoms) on 32 vCPUs.", "Together these used 524 vCPU-hours.", "These runs were for 6 cuts of its faces together."]}}